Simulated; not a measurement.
{"formula": "MgZn2(AsO4)2", "space_group": "P2_1/c", "property": "point defect", "of": {"defect": "Mo on As's site"}, "method": {"name": "HSE06 supercell at one k-point, with the atoms held where r²SCAN left them after a search in PBEsol, and corrected for its size", "program": "VASP 6.6.1, with our DFT code for the band gap and the permittivities, and pydefect 0.10.1 for the correction"}, "notes": ["Charges from +1 to −3 were calculated, in a supercell of 78 atoms whose images lie 9.9 Å apart. There, at one mean-value k-point, away from Γ, VASP relaxed 21 defect structures with PBEsol, and then, with r²SCAN, the best at each charge that the defect held. A relaxation stops, often at its first step in the second functional, once it is predicted to gain under 4 meV more in the first or 8 meV in the second, and that gain is counted. One that runs out of steps may have up to 50 meV left. The size correction (after Kumagai and Oba) uses a static permittivity of 6.4 to 8.3 by axis.", "Each charge's spin was chosen at a k-point that splits degenerate levels, and in PBEsol unless another came close there, so a higher one may be the true one. Only the nearest neighbours are listed, so longer bonds may be left out.", "The remaining notes are on the crystal's structure and ground state.", "The gap in r²SCAN is typically 20 to 30% too narrow, by our tests."], "caution": "Some of these results are doubtful; see the notes after them.", "values": {"host_band_gap_eV": 4.89, "stable_charges": [1, 0, -1], "transition_levels": [{"charges": "+1/0", "above_valence_band_eV": 3.83, "below_conduction_band_eV": 1.06}, {"charges": "0/-1", "above_valence_band_eV": 4.65, "below_conduction_band_eV": 0.24}]}, "structure": {"cell": {"a": 5.296, "b": 8.401, "c": 8.871, "beta": 119.76}, "sites": [["Mg", "2a", 0, 0, 0], ["Zn", "4e", 0.0175, 0.1388, 0.6127], ["As", "4e", 0.3536, 0.6939, 0.3062], ["O", "4e", 0.1762, 0.6278, 0.7436], ["O", "4e", 0.2132, 0.5668, 0.1357], ["O", "4e", 0.2753, 0.6365, 0.4595], ["O", "4e", 0.2847, 0.1982, 0.1155]], "relaxed_in": "r²SCAN", "starting_structure": "a calculated one from the Materials Project"}, "ground_state": {"method": "r²SCAN", "program": "our DFT code", "energy_above_hull_meV_per_atom": 0, "magnetic_order": "none"}, "notes_on_the_results": {"notes": ["VASP then ran HSE06 on three of the defect's structures and on the perfect cell, with the atoms held. Those are the states that were stable in r²SCAN or might become so, with any other spin that lay lowest in PBEsol but that neither of the two could hold, and the hybrid hasn't tested any other charge. The valence-band top is the perfect cell's highest level, moved by r²SCAN's step from its k-point to the true top, and the gap of 4.9 eV is HSE06's by our DFT code.", "As the Fermi level rises through the gap, the defect's charge goes from +1 to 0, then −1. (+1/0) lies 3.83 eV above the valence-band top and 1.06 eV below the conduction-band bottom. (0/−1) lies 4.65 eV above the valence-band top and 0.24 eV below the conduction-band bottom.", "Counting from the valence-band top, the study from r²SCAN's energies, in the same gap, has (+1/0) at 3.97 eV; (0/−1) at 4.26 eV.", "At a charge of +1, it has 4 O at 1.74 to 1.81 Å, where As had 4 O at 1.68 to 1.71 Å. At a charge of 0, with one unpaired electron and 86% of the atoms' spin on one Mo, it has 4 O at 1.82 to 1.87 Å, where As had 4 O at 1.68 to 1.71 Å. At a charge of −1, it has 5 O at 1.82 to 1.93 Å, where As had 4 O at 1.68 to 1.71 Å, and lies 0.4 Å off the site, and one O atom has moved 1.2 Å towards the defect's site.", "At a charge of +1, HSE06 leaves a force of 1.2 eV/Å, net of any in the perfect cell, on an atom, so that state might gain up to some tenths of an eV by relaxing.", "Where Mo has a partly filled d or f shell, its levels are less sure, since its structures and spins come from semilocal functionals, and a hybrid too can misplace such a shell. At a charge of −1 the extra electrons spread widely from each of the search's usual starting structures that settled in PBEsol, whose conduction band lies too low. So four distorted starting structures were relaxed again at a k-point where that band lies 0.36 eV higher. The lowest structure that kept those electrons localised was relaxed in r²SCAN at the usual k-point, and kept them there too.", "HSE06 often makes so wide a gap too narrow, by a few tenths of an eV or, in the widest, by over 2 eV, so levels may lie further from one edge or both than is given, and one just inside the true gap may be missed."], "on_the_method": {"known_error": "Twenty donors' levels were 0.13 eV from measured ones on average, but the eight deeper than 0.1 eV were 0.3 off and the worst 1.2."}}, "run_times": {"this_property": ["Our DFT code, r²SCAN single point (26 atoms, 36 k-points): 28 s on 4 vCPUs (Intel Xeon).", "Our DFT code, HSE06 single point with band energies (26 atoms, 20 k-points, bands at 4 k-points): 2.4 min on 16 vCPUs (Intel Xeon).", "Our DFT code, r²SCAN single point with band energies (26 atoms, 60 k-points, bands at 4 k-points): 6 s on 16 vCPUs (AMD EPYC).", "Our DFT code, r²SCAN DFPT Γ-point phonons, permittivity and Born charges with their ground state (26 atoms, 36 k-points, further k-points of its own for the field's response): 1.9 min on 16 vCPUs (Intel Xeon).", "pydefect, finite-size charge corrections, 24 runs: 1 to 3 s each on 4 vCPUs, summing to 55 s.", "Its runs, timed or not, include those on the perfect crystal, and the semilocal search for the defect's structures."]}}